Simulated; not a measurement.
{"formula": "C28H46Ni", "space_group": "P-1", "property": "magnetic ground state among collinear orders", "method": {"name": "r²SCAN+rVV10", "program": "dft", "known_error": "On insulators without a U in our tests, it told rightly whether a magnet has a net moment or is an antiferromagnet in 124 of 135, missed measured ordered moments by 0.4 μB on average, and gave an order to 9 of 22 that really have none. Its competing phases and elements may have used any of our builds. Put on one zero, their energies agreed within 0.13 meV per atom in nine of ten, but about one magnetic run in fifty ended in another state."}, "notes": ["The moments are spins alone, and a site's is that within a sphere whose radius is about 0.4 of its atom's shortest bond.", "A label such as C3 counts that element's sites, in the structure's order.", "Without a U, the gap in r²SCAN+rVV10 of a compound with moments on an open d shell can be several times too narrow."], "caution": "Some of these results are doubtful; see the notes after them.", "structure": {"cell": {"a": 8.406, "b": 8.885, "c": 9.076, "alpha": 82.93, "beta": 81.56, "gamma": 61.96}, "sites": [["Ni", "1a", 0, 0, 0], ["C", "2i", 0.0415, 0.2135, 0.2582], ["C", "2i", 0.0576, 0.6101, 0.6771], ["C", "2i", 0.0752, 0.8062, 0.8409], ["C", "2i", 0.1139, 0.7263, 0.9869], ["C", "2i", 0.1814, 0.8946, 0.8007], ["C", "2i", 0.193, 0.9899, 0.6542], ["C", "2i", 0.2258, 0.1862, 0.1795], ["C", "2i", 0.247, 0.1285, 0.6691], ["C", "2i", 0.2442, 0.7627, 0.0377], ["C", "2i", 0.2847, 0.867, 0.9218], ["C", "2i", 0.2988, 0.5563, 0.2634], ["C", "2i", 0.3186, 0.7104, 0.1874], ["C", "2i", 0.328, 0.8654, 0.5396], ["C", "2i", 0.4835, 0.3263, 0.8248], ["H", "2i", 0.0225, 0.4027, 0.4006], ["H", "2i", 0.0549, 0.6493, 0.0483], ["H", "2i", 0.0647, 0.1173, 0.3516], ["H", "2i", 0.0588, 0.0516, 0.6127], ["H", "2i", 0.0816, 0.51, 0.7668], ["H", "2i", 0.1583, 0.2145, 0.7551], ["H", "2i", 0.1891, 0.5871, 0.6184], ["H", "2i", 0.2102, 0.2793, 0.0847], ["H", "2i", 0.1573, 0.582, 0.2841], ["H", "2i", 0.2417, 0.2039, 0.5635], ["H", "2i", 0.2402, 0.8178, 0.2594], ["H", "2i", 0.3025, 0.0586, 0.1379], ["H", "2i", 0.3053, 0.2024, 0.2556], ["H", "2i", 0.2878, 0.7698, 0.5201], ["H", "2i", 0.3399, 0.933, 0.4329], ["H", "2i", 0.3857, 0.072, 0.699], ["H", "2i", 0.3554, 0.5209, 0.3708], ["H", "2i", 0.3773, 0.9188, 0.925], ["H", "2i", 0.3727, 0.4464, 0.1945], ["H", "2i", 0.3972, 0.4389, 0.8884], ["H", "2i", 0.462, 0.7982, 0.58], ["H", "2i", 0.4376, 0.3512, 0.7137], ["H", "2i", 0.463, 0.2192, 0.8792]], "relaxed_in": "r²SCAN+rVV10", "starting_structure": "a measured one from the Crystallography Open Database"}, "values": {"magnetic_order": "ferromagnetic", "kind_of_order_is_decided_in_this_method": false, "net_moment_μB_per_formula_unit": 2.0, "magnetisation_T": 0.039, "site_moments_μB": {"Ni": 1.23, "C3": 0.03, "C5": 0.03, "C9": 0.03}, "list_of_orders": [{"order": "spins opposed in all of the Ni–Ni pairs at 8.41 Å, none at 8.89 Å and all at 9.08 Å", "energy_meV_per_magnetic_atom": -0.3}, {"order": "spins opposed in all of the Ni–Ni pairs at 8.41 Å, none at 8.89 Å and none at 9.08 Å", "energy_meV_per_magnetic_atom": -0.3}, {"order": "spins opposed in none of the Ni–Ni pairs at 8.41 Å, all at 8.89 Å and all at 9.08 Å", "energy_meV_per_magnetic_atom": -0.3}, {"order": "spins opposed in none of the Ni–Ni pairs at 8.41 Å, all at 8.89 Å and none at 9.08 Å", "energy_meV_per_magnetic_atom": -0.2}, {"order": "parallel spins", "energy_meV_per_magnetic_atom": 0}]}, "ground_state": {"method": "r²SCAN+rVV10", "program": "dft", "energy_above_hull_meV_per_atom": 85}, "notes_on_the_results": {"notes": ["By their coarse meshes of k-points, the list's energies can be several meV off.", "Its volume ends 7% smaller than in the measured structure from which it began. The calculation leaves out thermal and zero-point expansion.", "The magnetic order is undecided, since the lowest states are too close to rank with confidence. One of them has opposed spins and no net moment, and the values are for another. The spins lie 8.4 Å or more apart and hardly couple, so they would be paramagnetic at all but the lowest temperatures.", "No state is clearly lower than this one, of those found from nine collinear starts. The list's distances and energies, per Ni, are from rougher runs with fewer k-points, on the structure relaxed from parallel spins. With the full k-points, and relaxed only where that promised a gain, the best other state lies 0.3 meV per Ni lower. That is so slight that parallel spins are shown by convention. The gap depends on the order: in r²SCAN+rVV10 and on the same k-points, another state, with opposed spins and no net moment, has a gap that is 0.08 eV wider. The list leaves out further states, from −0.1 up.", "Other spin states of Ni were relaxed from the one that is given, of a net 2 μB per Ni, with any net moment held. They kept its symmetry, so another distortion could lower them. The state without spin polarisation lies 611 meV per Ni higher."]}}